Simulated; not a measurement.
{"molecule": "IrCp(CO)(N2)", "what": "How carbonyl(cyclopentadienyl)(dinitrogen)iridium ionises, takes up an electron and breaks into ions, in the gas", "formula": "C6H5IrN2O", "ligands": {"Cp": "cyclopentadienyl", "CO": "carbonyl", "N2": "dinitrogen"}, "about": "Each species is calculated as one molecule in vacuum, in its lowest form found. Molecules are chosen to fill series, and some have never been made.", "series": ["The ions of MCp(CO)(N2), in the gas", "The ions of IrCp(CO)L (L neutral), in the gas", "Ions by the loss of Cp from MCp(CO)(N2), in the gas", "Ions by the loss of Cp from IrCp(CO)L (L neutral), in the gas", "Ions by the loss of CO from MCp(CO)(N2), in the gas", "Ions by the loss of CO from IrCp(CO)L (L neutral), in the gas", "Ions by the loss of N2 from MCp(CO)(N2), in the gas", "Ions by the loss of L from IrCp(CO)L (L neutral), in the gas"], "method": {"program": "PySCF 2.15.1, with density fitting. Our own code converges most of its orbitals, by direct minimisation, moves the atoms, and does some of its sums in a faster order.", "structures": "Relaxed in ωB97X-D3(BJ) and def2-TZVP (def2-SVP on C and H past 12 atoms), with core potentials beyond Kr, and with diffuse s and p functions for an anion. Differences of its forces gave the harmonic vibrations. Hirshfeld's charges and spins rest on spherical, spin-restricted Hartree–Fock atoms in their ground configurations, with fractional fillings.", "search": "A neutral's shapes, conformers and spins were searched with the learned potential OrbMol-v2, and then with DFT. Each ion was relaxed in its likely spins, first in def2-SVP, from the neutral's structure, from forms that the potential proposed and, with up to 8 atoms, from stretched and bent ones. It's the lowest form that any start reached, even if its bonds changed. Other isomers weren't searched for, and may lie lower. For IrCp(CO)(N2)⁻, a low form with other bonds that the search had passed over was then tried in ωB97M-V. Whatever its spin, such a further form is given only if, with the shared terms, it's over 0.05 eV below the first in ωB97M-V, and below it in another functional too.", "energies": "Differences of single points on those structures, with all electrons and scalar relativity (X2C), in x2c-TZVPPall with diffuse s, p and d functions (on H, x2c-TZVPall with a diffuse s). Each electronic state is the lowest found in ωB97X-D3(BJ), and the other methods start from it. Open shells are unrestricted, and so is a singlet where that was found to lower it. The main method is ωB97M-V, whose VV10 term is added after convergence, and B2GP-PLYP is a double hybrid. Each species has the spin that is lowest in ωB97M-V, unless all three other functionals put another lower. PBE0, and r²SCAN more so, tend to spread a hole or an extra electron too widely, which makes such ions too stable. An anion counts only if it holds its electron, in ωB97M-V and at its own structure, since the energy of one that doesn't depends on the basis.", "shared_terms": "Every method's value includes the same spin–orbit shift, from two-component X2C with Boettger's screening, in a split-valence basis, with 30% exact and 70% non-collinear Slater exchange, whose spin part is scaled where a transition metal's spin would otherwise change. In tests that scaling itself lowered a state by up to 0.14 eV (2% of an ionisation energy), and which states had it isn't recorded. The shift can also miss much of a degenerate level's lowering, which matters most in small radicals of heavy metals. Adiabatic values and thresholds are for 0 K, with the same unscaled zero-point energies. Vertical ones have none. An affinity is positive where the anion lies below the neutral.", "neutrals_whose_search_was_refined_in_PBE0-D3(BJ)_in_dft": ["IrCp(CO)(N2)", "Cp", "IrCp(N2)", "CO", "IrCp(CO)", "N2"]}, "checks_against_measurements": ["On 24 measured vertical ionisation energies of transition metals' compounds (d⁰ and d¹⁰ halides and oxides, metallocenes and two carbonyls), ωB97M-V is off by a mean of 0.22 eV (2.3%), which passes the limit of 5% that was set beforehand, as do its trends. It had no case like this one, so this counts as unchecked.", "On 23 measured adiabatic ionisation energies of transition metals' compounds (small oxides, carbonyls, Cp compounds and three monofluorides), ωB97M-V is off by a mean of 0.22 eV (2.9%), which passes the limit of 5% that was set beforehand, as do its trends. It had no case like this one, so this counts as unchecked.", "On 36 measured adiabatic electron affinities of transition metals' compounds (mostly oxides and carbonyls, with only two halides), ωB97M-V is off by a mean of 0.20 eV (9.8%), which passes the limit of 12% that was set beforehand, as do its trends. It had no case like this one, so this counts as unchecked.", "On 14 measured vertical detachment energies (two thirds of them of metal halides' closed-shell anions), ωB97M-V is off by a mean of 0.13 eV (2.7%), but that is too few to judge. It gave no value for 1 more. Its mean signed error is -2.0%, and its largest is 0.22 eV. Its differences between related molecules are 17% off, and 5 of the 5 that are clearly not zero have the right sign. The other methods' mean errors are PBE0-D3(BJ) 11.1% on 14, r²SCAN-D4 15.0% on 14, B2GP-PLYP-D3(BJ) 5.4% on 14, CCSD(T) 1.2% on 14.", "On 16 measured thresholds of dissociative ionisation (of halomethanes, three hydrides and three carbonyls), ωB97M-V is off by a mean of 0.25 eV (2.1%), which passes the limit of 3% that was set beforehand, as do its trends. It had no case like this one, so this counts as unchecked.", "Vertical affinities and the other thresholds have no check of their own."], "check_of_the_search": "120 of these molecules, of up to 25 atoms, were drawn at random and calculated again from other starts, with twice the search. Of 63 main-group ones, 59 kept their ionisation energies and adiabatic affinity within 0.05 eV (about 0.5% of an ionisation energy), and in 1 a value changed by over 0.2 eV or only one search found the ion. Of 57 with a transition metal, 54 kept their ionisation energies and adiabatic affinity within 0.05 eV (about 0.5% of an ionisation energy), and in none a value changed by over 0.2 eV or only one search found the ion.", "check_in_a_second_code": "Psi4 1.11 repeated ωB97M-V's single points for 56 small molecules drawn at random, from its own first guess and with no search for the electronic state. Of 99 adiabatic ionisation energies and affinities, 88 agree within 0.02 eV (about 0.2% of an ionisation energy, or 1% of an affinity), and 9 differ by over 0.1 eV. In 8 of those Psi4's total energies are the higher, as they would be if it stopped in a higher state. The median difference is 0.3 meV. ", "doubts": ["Some of these results are doubtful; see the notes after them."], "ionisation": {"vertical_ionisation_energy": {"eV": {"ωB97M-V": 7.18, "PBE0-D3(BJ)": 7.23, "r²SCAN-D4": 7.25, "B2GP-PLYP-D3(BJ)": 7.3}, "agreement": "They agree on its sign, and span 0.12 eV (2% of ωB97M-V's).", "of_which_eV": {"spin–orbit": -0.03}}, "adiabatic_ionisation_energy": {"eV": {"ωB97M-V": 6.94, "PBE0-D3(BJ)": 7.09, "r²SCAN-D4": 7.18, "B2GP-PLYP-D3(BJ)": 7.18}, "agreement": "They agree on its sign, and span 0.24 eV (3% of ωB97M-V's).", "of_which_eV": {"zero-point": 0.0, "spin–orbit": -0.03}}, "the_ion's_relaxation_from_the_neutral's_structure_in_ωB97M-V_eV": -0.25, "the_orbital_that_is_emptied_in_ωB97M-V": {"percent_on": {"C 2p": 45, "Ir 5d": 36, "N 2p": 9, "O 2p": 6}, "rms_radius_Å": 2.1, "without_that_electron_it_is_a": "doublet"}}, "attachment": {"adiabatic_electron_affinity": {"the_ion_is": "loosely held pieces", "eV": {"ωB97M-V": 0.32, "PBE0-D3(BJ)": 0.13, "r²SCAN-D4": 0.15, "B2GP-PLYP-D3(BJ)": 0.23}, "agreement": "They agree on its sign, and span 0.19 eV (59% of ωB97M-V's).", "of_which_eV": {"zero-point": 0.14, "spin–orbit": 0.02}}, "anion's_vertical_detachment_energy": {"the_ion_is": "loosely held pieces", "eV": {"ωB97M-V": 1.8, "PBE0-D3(BJ)": 1.78, "r²SCAN-D4": 1.78, "B2GP-PLYP-D3(BJ)": 2.03}, "agreement": "They agree on its sign, and span 0.25 eV (14% of ωB97M-V's).", "of_which_eV": {"spin–orbit": -0.04}}, "the_extra_electron's_orbital_in_the_relaxed_anion_in_ωB97M-V": {"percent_on": {"Ir 5d": 54, "C 2p": 36, "O 2p": 7}, "rms_radius_Å": 1.9, "without_that_electron_it_is_a": "triplet"}, "notes": ["At the neutral's structure, IrCp(CO)(N2)⁻ isn't bound in these calculations, so no vertical affinity is given.", "IrCp(CO)(N2)⁻ has 1 stretched or broken Ir–N bond (4.06 Å). Without the long bond, its pieces are C6H5IrO (Hirshfeld charge -0.98) and N2 (Hirshfeld charge -0.02).", "A spectrum is unlikely to show the adiabatic value, since that form is so unlike the neutral, and a barrier may lie between them.", "With its dipole of 3.1 D in ωB97M-V, the neutral may hold an electron very weakly at its own structure, farther out than these bases reach."]}, "breaking": {"a_threshold_is": "The least energy that an electron has to bring, for two parts at rest in their lowest forms. An ion can appear later than that, since no barrier or rate of breaking is calculated, and attachment happens only at the molecule's resonances, which aren't calculated either. A negative threshold means that the step gives out energy. To break a bond into neutrals or an ion pair, an electron usually has to excite the molecule first, which can take several eV more than the energy given. Only the breaks that are listed were calculated, and another, such as one within a ligand or the loss of H2 or HX, may need less.", "breaks": [{"parts": [{"species": "Ir(CO)(N2)", "name": "carbonyl(dinitrogen)iridium", "spins": {"Ir(CO)(N2)": "doublet", "Ir(CO)(N2)⁺": "triplet", "Ir(CO)(N2)⁻": "singlet"}, "in_ωB97M-V_eV": {"adiabatic ionisation energy": 8.13, "adiabatic electron affinity": 1.07}}, {"species": "Cp", "name": "cyclopentadienyl radical", "spins": {"Cp": "doublet", "Cp⁺": "triplet", "Cp⁻": "singlet"}, "in_ωB97M-V_eV": {"adiabatic ionisation energy": 8.32, "adiabatic electron affinity": 1.78}}], "thresholds": [{"bond dissociation energy at 0 K": "IrCp(CO)(N2) → Ir(CO)(N2) + Cp", "eV": {"ωB97M-V": 3.38, "PBE0-D3(BJ)": 3.49, "r²SCAN-D4": 3.44, "B2GP-PLYP-D3(BJ)": 3.71}, "agreement": "They agree on its sign, and span 0.33 eV (10% of ωB97M-V's).", "of_which_eV": {"zero-point": -0.2, "spin–orbit": -0.22}}, {"dissociative ionisation": "e⁻ + IrCp(CO)(N2) → Ir(CO)(N2)⁺ + Cp + 2 e⁻", "eV": {"ωB97M-V": 11.51, "PBE0-D3(BJ)": 11.81, "r²SCAN-D4": 11.96, "B2GP-PLYP-D3(BJ)": 12.2}, "agreement": "They agree on its sign, and span 0.69 eV (6% of ωB97M-V's).", "of_which_eV": {"zero-point": -0.2, "spin–orbit": -0.25}, "dissociation_energy_of_IrCp(CO)(N2)⁺_into_these_in_ωB97M-V_eV": 4.57}, {"dissociative ionisation": "e⁻ + IrCp(CO)(N2) → Ir(CO)(N2) + Cp⁺ + 2 e⁻", "eV": {"ωB97M-V": 11.7, "PBE0-D3(BJ)": 11.73, "r²SCAN-D4": 11.64, "B2GP-PLYP-D3(BJ)": 11.9}, "agreement": "They agree on its sign, and span 0.26 eV (2% of ωB97M-V's).", "of_which_eV": {"zero-point": -0.12, "spin–orbit": -0.22}, "dissociation_energy_of_IrCp(CO)(N2)⁺_into_these_in_ωB97M-V_eV": 4.76}, {"dissociative attachment": "e⁻ + IrCp(CO)(N2) → Ir(CO)(N2)⁻ + Cp", "eV": {"ωB97M-V": 2.31, "PBE0-D3(BJ)": 1.92, "r²SCAN-D4": 1.61, "B2GP-PLYP-D3(BJ)": 1.83}, "agreement": "They agree on its sign, and span 0.70 eV (30% of ωB97M-V's).", "of_which_eV": {"zero-point": -0.21, "spin–orbit": 0.09}, "dissociation_energy_of_IrCp(CO)(N2)⁻_into_these_in_ωB97M-V_eV": 2.63}, {"dissociative attachment": "e⁻ + IrCp(CO)(N2) → Ir(CO)(N2) + Cp⁻", "eV": {"ωB97M-V": 1.6, "PBE0-D3(BJ)": 1.76, "r²SCAN-D4": 1.75, "B2GP-PLYP-D3(BJ)": 1.88}, "agreement": "They agree on its sign, and span 0.28 eV (17% of ωB97M-V's).", "of_which_eV": {"zero-point": -0.2, "spin–orbit": -0.22}, "dissociation_energy_of_IrCp(CO)(N2)⁻_into_these_in_ωB97M-V_eV": 1.92}, {"ion pair": "e⁻ + IrCp(CO)(N2) → Ir(CO)(N2)⁺ + Cp⁻ + e⁻", "eV": {"ωB97M-V": 9.73, "PBE0-D3(BJ)": 10.08, "r²SCAN-D4": 10.27, "B2GP-PLYP-D3(BJ)": 10.36}, "agreement": "They agree on its sign, and span 0.63 eV (6% of ωB97M-V's).", "of_which_eV": {"zero-point": -0.19, "spin–orbit": -0.25}}]}, {"parts": [{"species": "IrCp(N2)", "name": "(cyclopentadienyl)(dinitrogen)iridium", "spins": {"IrCp(N2)": "triplet", "IrCp(N2)⁺": "doublet", "IrCp(N2)⁻": "doublet"}, "in_ωB97M-V_eV": {"adiabatic ionisation energy": 6.56, "adiabatic electron affinity": 1.13}}, {"species": "CO", "name": "carbon monoxide", "spins": {"CO": "singlet", "CO⁺": "doublet"}, "in_ωB97M-V_eV": {"adiabatic ionisation energy": 14.21}, "notes": ["No form of CO⁻ was found that holds its electron and lies less than 1 eV above CO, in ωB97X-D3(BJ) and without zero-point energy."]}], "thresholds": [{"bond dissociation energy at 0 K": "IrCp(CO)(N2) → IrCp(N2) + CO", "eV": {"ωB97M-V": 2.66, "PBE0-D3(BJ)": 2.94, "r²SCAN-D4": 2.98, "B2GP-PLYP-D3(BJ)": 3.09}, "agreement": "They agree on its sign, and span 0.43 eV (16% of ωB97M-V's).", "of_which_eV": {"zero-point": -0.13, "spin–orbit": -0.06}}, {"dissociative ionisation": "e⁻ + IrCp(CO)(N2) → IrCp(N2)⁺ + CO + 2 e⁻", "eV": {"ωB97M-V": 9.22, "PBE0-D3(BJ)": 9.64, "r²SCAN-D4": 9.86, "B2GP-PLYP-D3(BJ)": 9.71}, "agreement": "They agree on its sign, and span 0.64 eV (7% of ωB97M-V's).", "of_which_eV": {"zero-point": -0.11, "spin–orbit": -0.07}, "dissociation_energy_of_IrCp(CO)(N2)⁺_into_these_in_ωB97M-V_eV": 2.28}, {"dissociative ionisation": "e⁻ + IrCp(CO)(N2) → IrCp(N2) + CO⁺ + 2 e⁻", "eV": {"ωB97M-V": 16.87, "PBE0-D3(BJ)": 16.91, "r²SCAN-D4": 16.81, "B2GP-PLYP-D3(BJ)": 17.12}, "agreement": "They agree on its sign, and span 0.31 eV (2% of ωB97M-V's).", "of_which_eV": {"zero-point": -0.12, "spin–orbit": -0.06}, "dissociation_energy_of_IrCp(CO)(N2)⁺_into_these_in_ωB97M-V_eV": 9.93}, {"dissociative attachment": "e⁻ + IrCp(CO)(N2) → IrCp(N2)⁻ + CO", "eV": {"ωB97M-V": 1.53, "PBE0-D3(BJ)": 1.69, "r²SCAN-D4": 1.62, "B2GP-PLYP-D3(BJ)": 1.55}, "agreement": "They agree on its sign, and span 0.16 eV (10% of ωB97M-V's).", "of_which_eV": {"zero-point": -0.19, "spin–orbit": -0.07}, "dissociation_energy_of_IrCp(CO)(N2)⁻_into_these_in_ωB97M-V_eV": 1.84}, {"ion pair": "e⁻ + IrCp(CO)(N2) → IrCp(N2)⁻ + CO⁺ + e⁻", "eV": {"ωB97M-V": 15.74, "PBE0-D3(BJ)": 15.66, "r²SCAN-D4": 15.45, "B2GP-PLYP-D3(BJ)": 15.58}, "agreement": "They agree on its sign, and span 0.29 eV (2% of ωB97M-V's).", "of_which_eV": {"zero-point": -0.18, "spin–orbit": -0.07}}]}, {"parts": [{"species": "IrCp(CO)", "name": "carbonyl(cyclopentadienyl)iridium", "spins": {"IrCp(CO)": "triplet", "IrCp(CO)⁺": "doublet", "IrCp(CO)⁻": "doublet"}, "in_ωB97M-V_eV": {"adiabatic ionisation energy": 6.87, "adiabatic electron affinity": 1.53}}, {"species": "N2", "name": "nitrogen", "spins": {"N2": "singlet", "N2⁺": "doublet"}, "in_ωB97M-V_eV": {"adiabatic ionisation energy": 15.95}, "notes": ["No form of N2⁻ was found that holds its electron and lies less than 1 eV above N2, in ωB97X-D3(BJ) and without zero-point energy."]}], "thresholds": [{"bond dissociation energy at 0 K": "IrCp(CO)(N2) → IrCp(CO) + N2", "eV": {"ωB97M-V": 1.28, "PBE0-D3(BJ)": 1.5, "r²SCAN-D4": 1.52, "B2GP-PLYP-D3(BJ)": 1.65}, "agreement": "They agree on its sign, and span 0.37 eV (29% of ωB97M-V's).", "of_which_eV": {"zero-point": -0.1, "spin–orbit": -0.04}}, {"dissociative ionisation": "e⁻ + IrCp(CO)(N2) → IrCp(CO)⁺ + N2 + 2 e⁻", "eV": {"ωB97M-V": 8.15, "PBE0-D3(BJ)": 8.44, "r²SCAN-D4": 8.6, "B2GP-PLYP-D3(BJ)": 8.54}, "agreement": "They agree on its sign, and span 0.45 eV (6% of ωB97M-V's).", "of_which_eV": {"zero-point": -0.09, "spin–orbit": -0.04}, "dissociation_energy_of_IrCp(CO)(N2)⁺_into_these_in_ωB97M-V_eV": 1.21}, {"dissociative ionisation": "e⁻ + IrCp(CO)(N2) → IrCp(CO) + N2⁺ + 2 e⁻", "eV": {"ωB97M-V": 17.23, "PBE0-D3(BJ)": 17.23, "r²SCAN-D4": 17.08, "B2GP-PLYP-D3(BJ)": 17.21}, "agreement": "They agree on its sign, and span 0.15 eV (1% of ωB97M-V's).", "of_which_eV": {"zero-point": -0.11, "spin–orbit": -0.04}, "dissociation_energy_of_IrCp(CO)(N2)⁺_into_these_in_ωB97M-V_eV": 10.29}, {"dissociative attachment": "e⁻ + IrCp(CO)(N2) → IrCp(CO)⁻ + N2", "eV": {"ωB97M-V": -0.25, "PBE0-D3(BJ)": -0.06, "r²SCAN-D4": -0.09, "B2GP-PLYP-D3(BJ)": -0.17}, "agreement": "They agree on its sign, and span 0.19 eV (76% of ωB97M-V's).", "of_which_eV": {"zero-point": -0.16, "spin–orbit": -0.02}, "dissociation_energy_of_IrCp(CO)(N2)⁻_into_these_in_ωB97M-V_eV": 0.06}, {"ion pair": "e⁻ + IrCp(CO)(N2) → IrCp(CO)⁻ + N2⁺ + e⁻", "eV": {"ωB97M-V": 15.7, "PBE0-D3(BJ)": 15.67, "r²SCAN-D4": 15.47, "B2GP-PLYP-D3(BJ)": 15.4}, "agreement": "They agree on its sign, and span 0.30 eV (2% of ωB97M-V's).", "of_which_eV": {"zero-point": -0.17, "spin–orbit": -0.02}}]}], "notes": ["In ωB97M-V the lowest dissociative ionisation here is e⁻ + IrCp(CO)(N2) → IrCp(CO)⁺ + N2 + 2 e⁻, at 8.15 eV. It's the lowest in the other methods too.", "In ωB97M-V the lowest dissociative attachment here is e⁻ + IrCp(CO)(N2) → IrCp(CO)⁻ + N2, at -0.25 eV. It's the lowest in the other methods too."]}, "structures": [{"species": "IrCp(CO)(N2)", "spin": "singlet", "in_ωB97X-D3(BJ)": {"parts": [{"part": "Ir", "count": 1, "Hirshfeld_charge_e": 0.04}, {"part": "Cp", "count": 1, "distances_Å": {"Ir–C": [2.168, 2.275, 2.275, 2.288, 2.289]}, "Hirshfeld_charge_e": 0.03}, {"part": "CO", "count": 1, "distances_Å": {"Ir–C": 1.848}, "Hirshfeld_charge_e": -0.08}, {"part": "N2", "count": 1, "distances_Å": {"Ir–N": 1.948}, "Hirshfeld_charge_e": 0.0}], "angles_degrees": {"C–Ir–Cp": [136], "C–Ir–N": [90], "Cp–Ir–N": [133]}, "zero_point_energy_eV": 2.784, "atoms_Å": "Ir 0.000 0.000 0.000; C 1.295 -1.631 0.603; C 1.437 -0.639 1.643; C 0.162 -0.476 2.232; C -0.750 -1.425 1.627; C -0.042 -2.176 0.661; H 2.103 -2.008 -0.024; H 2.344 -0.094 1.896; H -0.092 0.226 3.025; H -1.799 -1.549 1.891; H -0.436 -2.984 0.048; C 0.653 0.436 -1.673; O 1.074 0.693 -2.714; N -1.348 1.398 -0.154; N -2.122 2.178 -0.211"}}, {"species": "IrCp(CO)(N2)⁺", "spin": "doublet", "⟨S²⟩_in_ωB97M-V": 0.76, "starts_relaxed": {"by the learned potential": 28, "by DFT": 3}, "in_ωB97X-D3(BJ)": {"parts": [{"part": "Ir", "count": 1, "Hirshfeld_charge_e": 0.23, "Hirshfeld_spin": 0.54}, {"part": "Cp", "count": 1, "distances_Å": {"Ir–C": [2.155, 2.193, 2.213, 2.233, 2.237]}, "Hirshfeld_charge_e": 0.45, "Hirshfeld_spin": 0.29}, {"part": "CO", "count": 1, "distances_Å": {"Ir–C": 1.927}, "Hirshfeld_charge_e": 0.14, "Hirshfeld_spin": 0.1}, {"part": "N2", "count": 1, "distances_Å": {"Ir–N": 2.039}, "Hirshfeld_charge_e": 0.17, "Hirshfeld_spin": 0.07}], "angles_degrees": {"C–Ir–Cp": [131], "C–Ir–N": [95], "Cp–Ir–N": [133]}, "zero_point_energy_eV": 2.786, "atoms_Å": "Ir 0.000 0.000 0.000; C -0.826 -2.069 0.149; C -1.884 -1.122 0.297; C -1.641 -0.340 1.481; C -0.390 -0.751 2.023; C 0.136 -1.800 1.178; H -0.729 -2.812 -0.643; H -2.760 -1.041 -0.348; H -2.281 0.451 1.873; H 0.089 -0.345 2.914; H 1.064 -2.348 1.344; C 1.821 0.619 0.121; O 2.898 0.940 0.254; N -0.593 1.468 -1.285; N -0.942 2.245 -1.968"}}, {"species": "IrCp(CO)(N2)⁻", "spin": "doublet", "⟨S²⟩_in_ωB97M-V": 0.75, "starts_relaxed": {"by the learned potential": 24, "by DFT": 3}, "in_ωB97X-D3(BJ)": {"parts": [{"part": "Ir", "count": 1, "Hirshfeld_charge_e": -0.14, "Hirshfeld_spin": 0.7}, {"part": "Cp", "count": 1, "distances_Å": {"Ir–C": [2.256, 2.267, 2.313, 2.328, 2.329]}, "Hirshfeld_charge_e": -0.45, "Hirshfeld_spin": 0.14}, {"part": "CO", "count": 1, "distances_Å": {"Ir–C": 1.801}, "Hirshfeld_charge_e": -0.39, "Hirshfeld_spin": 0.15}, {"part": "N2", "count": 1, "distances_Å": {"Ir–N": 4.06}, "Hirshfeld_charge_e": -0.02, "Hirshfeld_spin": 0.02}], "angles_degrees": {"C–Ir–Cp": [153], "C–Ir–N": [112], "Cp–Ir–N": [90]}, "zero_point_energy_eV": 2.639, "atoms_Å": "Ir 0.000 0.000 0.000; C 0.535 -1.852 1.192; C 0.555 -0.772 2.126; C -0.770 -0.225 2.169; C -1.628 -1.001 1.329; C -0.810 -1.989 0.692; H 1.381 -2.487 0.929; H 1.415 -0.422 2.695; H -1.080 0.627 2.776; H -2.698 -0.860 1.187; H -1.155 -2.750 -0.007; C 0.503 0.323 -1.699; O 0.833 0.534 -2.817; N -2.804 2.635 1.297; N -3.507 2.014 0.740"}}], "notes_on_the_results": {"doubts": ["ωB97M-V lies 0.42 eV outside the other functionals' range for e⁻ + IrCp(CO)(N2) → IrCp(N2)⁺ + CO + 2 e⁻ (and over 0.3 eV for 3 more thresholds), so the main value is unsure. In smaller compounds of transition metals where it did so, CCSD(T) usually lay towards the others.", "The singlet of IrCp(CO) lies too close to its triplet to be sure of its spin."]}, "run_times": ["ωB97X-D3(BJ) relaxations of a neutral species, with its vibrations, and its single points in four functionals and with spin–orbit coupling, and its ions at that structure, its Hartree–Fock orbitals and its dipole in small fields, in PySCF (15 atoms): 1,027 s on 16 vCPUs (AMD EPYC).", "search over the ions' shapes, conformers and spins, with the learned potential OrbMol-v2, 5 runs (5 to 15 atoms): 20 to 70 s each on 4 vCPUs (AMD EPYC, Intel Xeon).", "ωB97X-D3(BJ) relaxations of a cation, with its vibrations, and its single points in four functionals and with spin–orbit coupling, in PySCF (15 atoms): 758 s on 16 vCPUs (AMD EPYC).", "ωB97X-D3(BJ) relaxations of an anion, with its vibrations, and its single points in four functionals and with spin–orbit coupling, in PySCF (15 atoms): 2,041 s on 16 vCPUs (AMD EPYC).", "ωB97X-D3(BJ) relaxations of an anion, with a single point in ωB97M-V, in PySCF (15 atoms): 263 s on 8 vCPUs (AMD EPYC).", "search over shapes, conformers and spins, with the learned potential OrbMol-v2 (5 atoms): 17 s on 4 vCPUs (AMD EPYC).", "ωB97X-D3(BJ) relaxations of a neutral species, with its vibrations, and its single points in four functionals and with spin–orbit coupling, and its ions at that structure, its Hartree–Fock orbitals and its dipole in small fields, in PySCF, 4 runs (2 to 10 atoms): 21 to 664 s each on 4 vCPUs (AMD EPYC, Intel Xeon).", "ωB97X-D3(BJ) relaxations of a cation, with its vibrations, and its single points in four functionals and with spin–orbit coupling, in PySCF, 4 runs (2 to 10 atoms): 26 to 896 s each on 4 vCPUs (AMD EPYC).", "ωB97X-D3(BJ) relaxations of an anion, with its vibrations, and its single points in four functionals and with spin–orbit coupling, in PySCF, 2 runs (5 to 10 atoms): 441 to 945 s each on 4 vCPUs (AMD EPYC).", "ωB97X-D3(BJ) relaxations of a neutral species, with its vibrations, and its single points in four functionals and with spin–orbit coupling, and its ions at that structure, its Hartree–Fock orbitals and its dipole in small fields, in PySCF, 2 runs (13 atoms): 1,634 to 2,103 s each on 8 vCPUs (AMD EPYC, Intel Xeon).", "ωB97X-D3(BJ) relaxations of a cation, with its vibrations, and its single points in four functionals and with spin–orbit coupling, in PySCF, 2 runs (13 atoms): 777 to 935 s each on 8 vCPUs (AMD EPYC, Intel Xeon).", "ωB97X-D3(BJ) relaxations of an anion, with its vibrations, and its single points in four functionals and with spin–orbit coupling, in PySCF, 2 runs (13 atoms): 1,536 to 1,997 s each on 8 vCPUs (AMD EPYC, Intel Xeon).", "ωB97X-D3(BJ) relaxations of an anion, in PySCF, 2 runs (2 atoms): 14 s each on 4 vCPUs (AMD EPYC)."]}